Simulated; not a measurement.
{"formula": "PdV3S6", "space_group": "P-1", "property": "altermagnetism and spin splitting", "method": {"name": "r²SCAN", "program": "dft", "known_error": "Its classing of a given order agreed with a second analysis for all 137 antiferromagnets in our tests, so it is as sure as the calculated order and structure."}, "notes": ["The remaining notes are on the crystal's structure and ground state.", "Without a U, r²SCAN can turn an insulating sulfide or selenide with moments into a metal, as r²SCAN did GaV₄S₈ in our tests, though most such metals had no gap in HSE06 either.", "r²SCAN can give a metal moments that are too large, or that the real one lacks, and can choose the wrong order."], "caution": "The crystal's structure or ground state is in some doubt; see the notes after the results.", "values": {"is_altermagnet": false, "largest_spin_moment_within_a_sphere_μB": 1.32}, "structure": {"cell": {"a": 5.839, "b": 5.797, "c": 6.628, "alpha": 89.98, "beta": 114.78, "gamma": 118.59}, "sites": [["Pd", "1a", 0, 0, 0], ["V", "1g", 0, 0.5, 0.5], ["V", "2i", 0.3654, 0.1978, 0.5217], ["S", "2i", 0.1423, 0.9038, 0.7308], ["S", "2i", 0.1765, 0.7614, 0.2615], ["S", "2i", 0.4845, 0.5776, 0.7453]], "relaxed_in": "r²SCAN", "starting_structure": "a calculated one from the Alexandria database"}, "ground_state": {"method": "r²SCAN", "program": "dft", "energy_above_hull_meV_per_atom": 67, "magnetic_order": "antiferromagnetic", "kind_of_order_is_decided_in_this_method": false}, "notes_on_the_results": {"notes": ["In the calculated order, spins are parallel out to 3.15 Å, and opposed in all of the V1–V2 pairs at 3.32 Å and in none of the V2–V2 pairs at 3.41 Å. An element's sites are numbered as they come in the structure. The real crystal's pattern can be another.", "It isn't an altermagnet, since a translation takes one spin's atoms to the other's, which makes the two spins' bands the same at every k-point. None of the orders that were searched is one.", "The remaining notes are on the crystal's structure and ground state.", "The magnetic order is undecided, since the lowest states are too close to rank with confidence.", "Against the structure on which the magnetic orders were first compared, the lowest one's relaxation strains the crystal by up to 2.1% and shifts atoms by up to 0.06 Å."]}}